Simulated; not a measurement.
{"property": "migration barrier, by several methods", "host": "ZnTe", "host_structure": "zinc-blende", "defect": "interstitial Pt", "charge": 0, "unpaired_electrons": 0, "definition": "The highest point of the lowest path that was found on which the guest can travel without end in at least one direction, counted from the defect's lowest form (a form is a relaxed local minimum), at a fixed charge and spin. As for diffusion in equilibrium, the path needn't pass through that form, though a guest that starts there has to get out of it first. The guest may take a host atom's site while that atom stays beside it (within 3.3 Å for the lowest form, unless the path has a lower one, and about 4.7 Å on the way, or 0.3 Å more in the larger cell). It leaves out the energy to form the defect, and any trapping at others. That path is r²SCAN's, for travel in all three dimensions. A rough first look in r²SCAN tried the charges +2, +1 and 0, and set aside +2, for which it had no lowest form that held its carriers. This one was taken as the lowest of the rest over part of the gap. It needn't be the stable one at a given Fermi level.", "in_every_method": "The structures are r²SCAN's, in fixed supercells on the host's r²SCAN lattice, and the other methods' values are at those. A method shares the doubts of those that it builds on. There is no zero-point, thermal or spin–orbit term, and the two functionals have no added dispersion term. The values are for supercells with no spin polarisation, and a state with opposite moments on two parts of the defect can be lower.", "check_against_measurements": "Only the two functionals were set against measurements of anything like this defect. The search can miss a lower form or path, which no later method would mend, and a measured barrier can include trapping or be along a harder direction.", "methods": [{"method": "r²SCAN", "program": "dft", "how": "Plane-wave PAW DFT, on the host's r²SCAN lattice, with the supercell fixed and all atoms free. Forms were relaxed from many starts and joined by climbing-image elastic bands, in r²SCAN at 420 eV, in 64 sites with 2×2×2 k-points. The search then went on from its low forms and hops in 128 sites with one mean-value k-point. In all it took 69 relaxations and 45 bands in r²SCAN. r²SCAN's barrier is from single points on the deciding structures, at 520 eV with 2×2×2 k-points. Those runs were made earlier, and aren't among the times below.", "known_error": "It missed 10 loosely measured barriers of interstitials, most in nitrides, by 0.43 eV on average (at worst 1.15 too low).", "barrier_eV": 0.55}, {"method": "HSE06", "program": "dft", "how": "r²SCAN's value, plus the change from r²SCAN to HSE06 in self-consistent single points, in 64 sites at 520 eV with 2×2×2 k-points.", "known_error": "With its own structures it did about as well as r²SCAN on those.", "barrier_eV": 0.54}, {"method": "RPA+ on r²SCAN's orbitals", "program": "dft", "how": "r²SCAN's value, plus the change from r²SCAN to exact exchange with random-phase correlation and a local short-range correction, evaluated once on r²SCAN's orbitals. That is for the whole cell of 64 sites at 500 eV, without the cores' correlation, at the one k-point (½, ½, 0).", "known_error": "It wasn't checked on this sort of defect, and was no nearer than r²SCAN to other guests' measured barriers. Another k-point moved its change by up to 0.24 eV in a test with a small gap, and by 0.03 or less in four others.", "barrier_eV": 0.55, "each_run_with_its_scf": ["57.0 minutes on 32 vCPUs, with 30 GiB", "55.0 minutes on 32 vCPUs, with 30 GiB"]}, {"method": "RPA+ on HSE06's orbitals", "program": "dft", "how": "HSE06's value, plus the change from HSE06 to exact exchange with random-phase correlation and a local short-range correction, evaluated once on HSE06's orbitals. That is for the whole cell of 64 sites at 500 eV, without the cores' correlation, at the one k-point (½, ½, 0).", "known_error": "It wasn't checked on this sort of defect, and was no nearer than r²SCAN to other guests' measured barriers. Other k-points moved its change by up to 0.05 eV in five hops in Si and Ge.", "barrier_eV": 0.56, "each_run_with_its_scf": ["50.4 minutes on 32 vCPUs, with 39 GiB", "106.4 minutes on 32 vCPUs, with 39 GiB"]}, {"method": "CCSD(T) embedded in RPA+", "program": "dft", "how": "The value in RPA+ on HSE06's orbitals, plus the change when coupled cluster with singles, doubles and perturbative triples replaces it for a region around the defect, in the same cell and at the same k-point. It keeps about 8 to 11 virtual natural orbitals for each occupied one, with an MP2 correction for more. The rest of the crystal stays in RPA+.", "known_error": "It wasn't checked on this sort of defect, and was no nearer than r²SCAN to other guests' measured barriers. A larger region or more virtual orbitals moved it by up to 0.03 eV in five simple closed-shell hops.", "why_null": "It wasn't run, since a region of whole shells, with all the nearest neighbours of the atoms that change, would have over about 48 occupied orbitals, the limit that was set for these machines' memory.", "barrier_eV": null}], "structures": {"about": "r²SCAN's places in the smaller cell, in Å, of the atoms near the change, at the minimum and then at the saddle, where like atoms are paired by nearness. The saddle needn't lie beside the minimum, so the arrows needn't show a single hop, and an atom's periodic image may be nearer to the guest than the place that is shown.", "unit_cell_ang": [[6.114, 0.0, 0.0], [0.0, 6.114, 0.0], [0.0, 0.0, 6.114]], "supercell_ang": [[0.0, 0.0, 12.228], [12.228, 0.0, 0.0], [0.0, 12.228, 0.0]], "atoms": ["Pt 0.00 0.00 0.00 → -1.02 -0.54 -0.29", "Zn -2.32 0.74 0.73 → -2.52 0.96 0.92", "Zn 0.77 -2.33 0.73 → 0.72 -2.28 0.68", "Zn 0.76 0.74 -2.34 → 0.68 0.63 -2.24", "Te -0.78 -0.82 2.43 → -0.78 -0.77 2.37", "Te -0.78 2.44 -0.83 → -0.81 2.31 -0.78", "Te 2.45 -0.81 -0.82 → 2.36 -0.82 -0.82", "Zn -2.28 -2.30 -2.31 → -2.19 -2.24 -2.24", "Te -3.84 -0.79 -0.80 → -3.86 -0.75 -0.77"]}, "run_times": ["r²SCAN single point, in the DFT code, 2 runs (65 atoms): 46 to 52 s each on 16 vCPUs (AMD EPYC).", "HSE06 single point, in the DFT code, 2 runs (65 atoms): 309 to 323 s each on 16 vCPUs (AMD EPYC).", "RPA+ single point on r²SCAN's orbitals, in the DFT code, 2 runs (65 atoms): 3,304 to 3,423 s each on 32 vCPUs (Intel Xeon).", "RPA+ single point on HSE06's orbitals, in the DFT code, 2 runs (65 atoms): 3,022 to 6,387 s each on 32 vCPUs (AMD EPYC, Intel Xeon)."]}